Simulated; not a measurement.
{"property": "hyperfine couplings of a paramagnetic defect, as ESR and ENDOR would see them", "host": "rock-salt MgO", "formula": "MgO", "defect": "Li on a site of Mg next to N on a site of O", "symbol": "Li_Mg–N_O", "charge": 1, "spin_S": "1/2", "method": "Every coupling is calculated by DFT, and not measured, in the plane-wave PAW program VASP 6.6.1 (a patched build), with the tensors as in Szász, Hornos, Marsman and Gali (Phys. Rev. B 88, 075202). Each is under its method's name: the screened hybrid HSE06; DD-PBE0, an unscreened hybrid with a share of 1/ε∞ = 0.333 of exact exchange (with ε∞ from r²SCAN in our DFT code); the meta-GGA r²SCAN; or the GGA PBEsol. With less exact exchange a trapped carrier tends to spread further. The cell has 160 sites, on r²SCAN's lattice from our DFT code, with the Γ point alone, a cutoff of 435 eV and the PAW files Li_sv_GW, Mg_pv, N and O. The starting structure and the spin came from an earlier search over sites, shapes and spins, in r²SCAN and HSE06 in our DFT code. HSE06 relaxed it at that spin, aiming at forces under 0.05 eV/Å. Each method was then made self-consistent at that one structure and spin, from HSE06's orbitals. The contact term includes VASP's perturbative term for the core's polarisation at N and O, which VASP finds with a GGA's potential in every method. It leaves out the frozen core's polarisation at Mg. The calculation is scalar-relativistic, with no spin–orbit coupling, and so has no g shift and no orbital term. It has no vibrations either. Nuclear spins, moments and abundances are from EasySpin's table, after Stone (IAEA INDC(NDS)-0658 and 0650).", "lab_check": "For nuclei other than transition-metal guests' own, the method passed its check against 73 measured couplings of 45 centres: HSE06's median error in a coupling's size was 7%, with 65 within 30%. DD-PBE0's was 7%, r²SCAN's 10% and PBEsol's 19%. HSE06's median error in 16 measured quadrupole couplings' sizes was 8%, and 58 of 71 centres had the point group of their source's model. Signs weren't checked, and many of the measured values were read from abstracts or from others' tables. Another 8 measured centres have no finished calculation.", "known_error": "In tests in HSE06 on a few centres, the largest coupling of the atom with the most spin changed by up to 7% in a cell twice as large (5 centres, in SiC, AlN, Si₃N₄ and HfO₂), by up to 3% with a higher cutoff and finer grids (9 centres), and by under 1% when relaxed further (10). In the first two of those tests, weaker couplings changed by up to 11% and 6%. All of those were at the Γ point. For five more centres in smaller cells of InGaZnO₄, In₂O₃ and ZnO, three of them at a mean-value point, the higher cutoff and finer grids changed none by over 4%. In narrower gaps the spin reaches further, and the errors are larger: for Se⁺ in Si, in PBEsol, 512 sites on a mesh changed the nearest Si's coupling by about 20%, and a weaker one by over a factor of two. Each PAW file was tested on a few small radicals or free ions, against all-electron X2C in PySCF in the same functional, with the coupling's operator by our own code. Each isotope below has VASP's error in a for the worst test with s-like spin, and for the worst with pure p or d spin, whose a comes from polarisation alone, where there was such a test. Those errors are percentages of the all-electron HSE06 value, and a positive one lies on the side away from zero. With p or d spin, much of r²SCAN's and PBEsol's difference from HSE06 in a is this error in the core's treatment, so b and the atoms' spins compare the functionals more fairly. The field gradients weren't tested in that way. Quadrupole couplings of B, Zn, Ga, Ge and In may be somewhat off. Searching 61 defects again, with three times the random moves, found a lower state at 7 of their 183 stable charges (4%).", "definitions": "Couplings are for H = S·A·I, with the state's whole spin S, and include the sign of the isotope's magnetic moment. The isotropic part a is the contact term. The axial part b is half of the dipolar principal value of largest size, so an axial tensor has a + 2b along its axis and a − b across it. At g = 2, 28.0 MHz splits a line by 1 mT. Vzz is the electric field gradient's principal value of largest size, and η is |Vxx − Vyy|/|Vzz|. In the methods other than HSE06, b and Vzz are from the principal values whose axes lie nearest to HSE06's. An atom's spin is the net spin, in electrons, of all the space that is nearer to it than to any other atom, so a vacancy's is shared among its neighbours. The parts by angular momentum are those within its PAW sphere, which misses much of a diffuse orbital and can take in some of a neighbour's. Places are in Å from the defect's middle. They and the axes are in the Cartesian frame of the primitive cell below. A small v is a vacancy.", "notes": ["In the search this charge was never the lowest, at any Fermi level in the gap, so it would be seen only out of equilibrium, as after light or irradiation.", "The quadrupole coupling of Li may be somewhat too large. "], "structure_in_HSE06": {"in_words": "One Li lies 0.38 Å from a 6-fold site of Mg, with 1 N at 1.90 Å and 5 O at 1.92 to 2.30 Å. One N lies 0.77 Å from a 6-fold site of O, with 1 O at 1.44 Å, 1 Li at 1.90 Å and 3 Mg at 2.01 to 2.32 Å. Those two atoms are 1.90 Å apart. Of the host's other atoms, these have drawn apart: Mg–O from 2.10 to 2.89 Å and Mg–O from 2.10 to 2.76 Å.", "atoms_as_element_x_y_z_spin": ["Li -0.88 -0.02 -0.37 0.00", "N 0.88 0.02 0.37 0.72", "O -0.13 0.02 1.40 0.14", "O -2.78 0.02 -0.11 0.00", "O -0.64 0.02 -2.28 0.00", "Mg 1.70 0.03 2.21 0.00", "O -0.63 -2.21 -0.12 0.02", "O -0.62 2.25 -0.12 0.02", "Mg 1.44 2.23 -0.07 0.03", "Mg 1.43 -2.19 -0.08 0.03", "Mg -2.72 0.02 -2.21 0.00", "Mg 1.40 0.02 -2.29 0.00", "Mg -0.63 -2.08 -2.19 0.00", "Mg -2.70 -2.08 -0.11 0.00", "O 1.52 -2.11 2.03 0.02", "O 1.52 2.16 2.04 0.01", "Mg -2.69 2.11 -0.11 0.00", "Mg -0.63 2.12 -2.18 0.00", "Mg 3.71 0.02 -0.06 0.00"]}, "spin_on_all_atoms_by_element": {"HSE06": {"Li": 0.0, "Mg": 0.06, "N": 0.72, "O": 0.23}, "DD-PBE0": {"Li": 0.0, "Mg": 0.06, "N": 0.74, "O": 0.21}, "r²SCAN": {"Li": 0.0, "Mg": 0.06, "N": 0.7, "O": 0.24}, "PBEsol": {"Li": 0.0, "Mg": 0.06, "N": 0.65, "O": 0.29}}, "isotopes": {"¹⁴N": {"I": "1", "γ/2π_MHz/T": 3.078, "Q_barn": 0.02044, "natural_abundance_percent": 99.632, "tests_on_radicals": {"with s-like spin": {"all_electron_a_in_HSE06_MHz": 127, "VASP's_error_percent": {"HSE06": 2, "r²SCAN": 13, "PBEsol": 5}}, "with pure p spin": {"all_electron_a_in_HSE06_MHz": 26.2, "VASP's_error_percent": {"HSE06": 6, "r²SCAN": 67, "PBEsol": 22}}, "VASP's_error_in_b_in_HSE06_percent": 3}}, "⁷Li": {"I": "3/2", "γ/2π_MHz/T": 16.548, "Q_barn": -0.04, "natural_abundance_percent": 92.41, "tests_on_radicals": {"with s-like spin": {"all_electron_a_in_HSE06_MHz": 385, "VASP's_error_percent": {"HSE06": -5, "r²SCAN": -7, "PBEsol": -4}}}}, "¹⁷O": {"I": "5/2", "γ/2π_MHz/T": -5.774, "Q_barn": -0.0256, "natural_abundance_percent": 0.038, "tests_on_radicals": {"with s-like spin": {"all_electron_a_in_HSE06_MHz": -275, "VASP's_error_percent": {"HSE06": 3, "r²SCAN": 15, "PBEsol": 6}}, "with pure p spin": {"all_electron_a_in_HSE06_MHz": -58.8, "VASP's_error_percent": {"HSE06": 5, "r²SCAN": 69, "PBEsol": 19}}, "VASP's_error_in_b_in_HSE06_percent": 2}}, "²⁵Mg": {"I": "5/2", "γ/2π_MHz/T": -2.608, "Q_barn": 0.199, "natural_abundance_percent": 10.0, "tests_on_radicals": {"with s-like spin": {"all_electron_a_in_HSE06_MHz": -177, "VASP's_error_percent": {"HSE06": 0, "r²SCAN": -6, "PBEsol": 0}}, "VASP's_error_in_b_in_HSE06_percent": 1}}}, "about_the_shells": "No symmetry was imposed on the runs. The approximate point group has those of the crystal's operations that keep the nearby atoms within 0.07 Å (0.2 Å in a flexible network, if its bonds match), and the main spins and their couplings within 15%, in HSE06 or on a mesh if one was run. Spins and tensors are averaged over it, since the supercell and its k-point often have less symmetry than the defect. Where they split like nuclei by more than that, the group found is too low. A shell is the nuclei of one element that lie about as far from the defect's middle and whose principal values match within about 5% of the largest, by symmetry or by chance. Its values are their mean, and its place, neighbours and axis are those of one of them. Only the defect's own atoms, those with the most spin and the most strongly coupled are given, and none that lies nearly as close to the defect's image in the next cell. The values are for one frozen structure, whose spin can be gathered on fewer atoms than ESR finds. A real centre that hops or tunnels between like distortions shows their average, and one on another of the host's sites may differ.", "approximate_point_group": "C1", "shells": [{"nucleus": "¹⁴N", "count": 1, "role": "the defect's own and the one with the most spin in HSE06", "place_Å": "0.88 0.02 0.37", "neighbours": "1 O at 1.44 Å, 1 Li at 1.90 Å and 3 Mg at 2.01 to 2.32 Å", "spin_on_each_atom": {"HSE06": 0.72, "DD-PBE0": 0.739, "r²SCAN": 0.705, "PBEsol": 0.646}, "spin_in_its_sphere_in_HSE06": {"s": 0.018, "p": 0.492}, "isotropic_a_MHz": {"HSE06": 23.9, "DD-PBE0": 27.0, "r²SCAN": 47.8, "PBEsol": 16.1}, "core's_part_of_a_in_HSE06_MHz": -36.5, "axial_b_MHz": {"HSE06": 37.4, "DD-PBE0": 38.2, "r²SCAN": 37.6, "PBEsol": 33.1}, "principal_values_in_HSE06_MHz": [98.6, -14.1, -12.8], "axis_of_b_in_HSE06": "-0.08 0.99 -0.08", "quadrupole_coupling_eQVzz/h_MHz": {"HSE06": -8.75, "DD-PBE0": -8.87, "r²SCAN": -8.76, "PBEsol": -8.11}, "η_in_HSE06": 0.44}, {"nucleus": "⁷Li", "count": 1, "role": "the defect's own", "place_Å": "-0.88 -0.02 -0.37", "from_the_nearest_atom_with_the_most_spin_Å": 1.9, "neighbours": "1 N at 1.90 Å and 5 O at 1.92 to 2.30 Å", "spin_on_each_atom": {"HSE06": -0.002, "DD-PBE0": -0.003, "r²SCAN": -0.003, "PBEsol": -0.002}, "spin_in_its_sphere_in_HSE06": {"p": -0.001}, "isotropic_a_MHz": {"HSE06": -2.36, "DD-PBE0": -2.5, "PBEsol": -1.97}, "axial_b_MHz": {"HSE06": 2.62, "DD-PBE0": 2.68, "r²SCAN": 2.55, "PBEsol": 2.34}, "principal_values_in_HSE06_MHz": [-5.12, -4.84, 2.87], "axis_of_b_in_HSE06": "0.89 0.05 0.46", "quadrupole_coupling_eQVzz/h_MHz": {"HSE06": 0.18, "DD-PBE0": 0.18, "r²SCAN": 0.19, "PBEsol": 0.19}}, {"nucleus": "¹⁷O", "count": 1, "place_Å": "-0.13 0.02 1.40", "from_the_nearest_atom_with_the_most_spin_Å": 1.44, "neighbours": "1 N at 1.44 Å, 1 Li at 1.92 Å and 3 Mg at 1.99 to 2.28 Å", "spin_on_each_atom": {"HSE06": 0.141, "DD-PBE0": 0.133, "r²SCAN": 0.141, "PBEsol": 0.155}, "spin_in_its_sphere_in_HSE06": {"s": 0.003, "p": 0.109}, "isotropic_a_MHz": {"HSE06": -14.8, "DD-PBE0": -17.4, "r²SCAN": -24.7, "PBEsol": -5.9}, "core's_part_of_a_in_HSE06_MHz": 19.9, "axial_b_MHz": {"HSE06": -26.8, "DD-PBE0": -26.1, "r²SCAN": -25.6, "PBEsol": -27.2}, "principal_values_in_HSE06_MHz": [-68.4, 13.6, 10.3], "axis_of_b_in_HSE06": "-0.09 0.99 -0.08", "quadrupole_coupling_eQVzz/h_MHz": {"HSE06": -13.4, "DD-PBE0": -13.6, "r²SCAN": -13.5, "PBEsol": -12.4}, "η_in_HSE06": 0.4}, {"nucleus": "¹⁷O", "count": 1, "place_Å": "-0.62 2.25 -0.12", "from_the_nearest_atom_with_the_most_spin_Å": 2.73, "neighbours": "5 Mg at 2.02 to 2.07 Å and 1 Li at 2.30 Å", "spin_on_each_atom": {"HSE06": 0.024, "DD-PBE0": 0.021, "r²SCAN": 0.029, "PBEsol": 0.037}, "spin_in_its_sphere_in_HSE06": {"s": 0.001, "p": 0.02}, "isotropic_a_MHz": {"HSE06": -3.97, "DD-PBE0": -4.24, "r²SCAN": -5.82, "PBEsol": -2.8}, "core's_part_of_a_in_HSE06_MHz": 3.4, "axial_b_MHz": {"HSE06": -4.42, "DD-PBE0": -4.08, "r²SCAN": -5.31, "PBEsol": -6.13}, "principal_values_in_HSE06_MHz": [-12.8, 0.48, 0.42], "axis_of_b_in_HSE06": "0.75 -0.64 -0.16", "quadrupole_coupling_eQVzz/h_MHz": {"HSE06": 1.1, "DD-PBE0": 1.1, "r²SCAN": 1.07, "PBEsol": 1.05}, "η_in_HSE06": 0.44}, {"nucleus": "¹⁷O", "count": 1, "place_Å": "1.52 -2.11 2.03", "from_the_nearest_atom_with_the_most_spin_Å": 2.77, "neighbours": "6 Mg at 2.09 to 2.16 Å", "spin_on_each_atom": {"HSE06": 0.018, "DD-PBE0": 0.016, "r²SCAN": 0.021, "PBEsol": 0.026}, "spin_in_its_sphere_in_HSE06": {"p": 0.015}, "isotropic_a_MHz": {"HSE06": -2.05, "DD-PBE0": -2.27, "r²SCAN": -3.43, "PBEsol": -1.14}, "core's_part_of_a_in_HSE06_MHz": 2.59, "axial_b_MHz": {"HSE06": -3.44, "DD-PBE0": -3.24, "r²SCAN": -3.95, "PBEsol": -4.35}, "principal_values_in_HSE06_MHz": [-8.93, 1.42, 1.35], "axis_of_b_in_HSE06": "-0.16 -0.54 0.82", "quadrupole_coupling_eQVzz/h_MHz": {"HSE06": -0.71, "DD-PBE0": -0.73, "r²SCAN": -0.71, "PBEsol": -0.64}, "η_in_HSE06": 0.91}, {"nucleus": "¹⁷O", "count": 1, "place_Å": "-0.63 -2.21 -0.12", "from_the_nearest_atom_with_the_most_spin_Å": 2.74, "neighbours": "5 Mg at 2.02 to 2.07 Å and 1 Li at 2.22 Å", "spin_on_each_atom": {"HSE06": 0.017, "DD-PBE0": 0.015, "r²SCAN": 0.021, "PBEsol": 0.027}, "spin_in_its_sphere_in_HSE06": {"p": 0.015}, "isotropic_a_MHz": {"HSE06": -2.39, "DD-PBE0": -2.58, "r²SCAN": -3.7, "PBEsol": -1.63}, "core's_part_of_a_in_HSE06_MHz": 2.44, "axial_b_MHz": {"HSE06": -3.26, "DD-PBE0": -3.02, "r²SCAN": -3.98, "PBEsol": -4.55}, "principal_values_in_HSE06_MHz": [-8.9, 0.92, 0.82], "axis_of_b_in_HSE06": "0.76 0.63 -0.14", "quadrupole_coupling_eQVzz/h_MHz": {"HSE06": 1.09, "DD-PBE0": 1.09, "r²SCAN": 1.06, "PBEsol": 1.03}, "η_in_HSE06": 0.53}, {"nucleus": "¹⁷O", "count": 1, "place_Å": "1.52 2.16 2.04", "from_the_nearest_atom_with_the_most_spin_Å": 2.79, "neighbours": "6 Mg at 2.09 to 2.14 Å", "spin_on_each_atom": {"HSE06": 0.012, "DD-PBE0": 0.011, "r²SCAN": 0.014, "PBEsol": 0.018}, "spin_in_its_sphere_in_HSE06": {"p": 0.01}, "isotropic_a_MHz": {"HSE06": -0.93, "DD-PBE0": -1.06, "r²SCAN": -1.77, "PBEsol": -0.32}, "core's_part_of_a_in_HSE06_MHz": 1.75, "axial_b_MHz": {"HSE06": -2.42, "DD-PBE0": -2.29, "r²SCAN": -2.84, "PBEsol": -3.07}, "principal_values_in_HSE06_MHz": [-5.76, 1.57, 1.42], "axis_of_b_in_HSE06": "-0.13 0.54 0.83", "quadrupole_coupling_eQVzz/h_MHz": {"HSE06": -0.77, "DD-PBE0": -0.78, "r²SCAN": -0.76, "PBEsol": -0.71}, "η_in_HSE06": 0.69}, {"nucleus": "²⁵Mg", "count": 2, "place_Å": "1.43 -2.19 -0.08", "from_the_nearest_atom_with_the_most_spin_Å": 2.32, "neighbours": "5 O at 2.04 to 2.12 Å and 1 N at 2.32 Å", "spin_on_each_atom": {"HSE06": 0.025, "DD-PBE0": 0.026, "r²SCAN": 0.024, "PBEsol": 0.025}, "spin_in_its_sphere_in_HSE06": {"s": 0.001, "p": 0.004, "d": 0.003}, "isotropic_a_MHz": {"HSE06": -2.31, "DD-PBE0": -2.38, "r²SCAN": -1.78, "PBEsol": -2.45}, "axial_b_MHz": {"HSE06": -1.11, "DD-PBE0": -1.13, "r²SCAN": -1.1, "PBEsol": -0.99}, "principal_values_in_HSE06_MHz": [-4.53, -1.22, -1.16], "axis_of_b_in_HSE06": "-0.15 0.98 0.15", "quadrupole_coupling_eQVzz/h_MHz": {"HSE06": 6.4, "DD-PBE0": 6.56, "r²SCAN": 6.14, "PBEsol": 5.43}, "η_in_HSE06": 0.4}], "agreement_between_methods": {"about": "Each is against HSE06. The overlap is 1 − Σ|s − s′|/Σ(|s| + |s′|) over all atoms, and is 1 where their spins are the same. The counts and the mean are over the shells above that have a principal value of 5 MHz or more in HSE06, and the mean is of the changes' sizes, in the principal value whose axis lies nearest to that of HSE06's largest.", "DD-PBE0": {"overlap_of_the_atoms'_spins": 0.98, "shells_with_the_same_sign_of_a": "7 of 7", "same_strongest_shell": true, "mean_change_in_the_largest_principal_value_percent": 3}, "r²SCAN": {"overlap_of_the_atoms'_spins": 0.98, "shells_with_the_same_sign_of_a": "6 of 6", "same_strongest_shell": true, "mean_change_in_the_largest_principal_value_percent": 25}, "PBEsol": {"overlap_of_the_atoms'_spins": 0.93, "shells_with_the_same_sign_of_a": "7 of 7", "same_strongest_shell": true, "mean_change_in_the_largest_principal_value_percent": 15}}, "host_crystal": {"space_group": "Fm-3m", "primitive_cell_Å": ["2.1019 -2.1019 0.0000", "-2.1019 0.0000 -2.1019", "2.1019 2.1019 0.0000"], "supercell_matrix": [[1, 4, 5], [-1, -2, 3], [3, -2, -1]], "nearest_image_Å": 12.6}, "run_times": ["a rough start in PBEsol or PBEsol+U, an HSE06 relaxation, and the couplings in HSE06 and then in the three other methods, in VASP (160 atoms): 8,757 s on 16 vCPUs (AMD EPYC)."]}